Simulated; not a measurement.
{"material": "amorphous Al₀.₉Sr₀.₁O₁.₄₅ on 4H-SiC", "family": "amorphous insulators on GaN and silicon carbide", "design": {"channel": "4H-SiC", "host": "Al", "guest": "Sr", "share": 0.1, "nitrogen": 0}, "what": "one cell of amorphous Al₀.₉Sr₀.₁O₁.₄₅", "formula": "Al44Sr5O71", "method": "Quenched from the melt with the learned potential PET-MAD, which also gave the vibrations, and relaxed with its cell in r²SCAN (our DFT code). The gap with vibrations is from one snapshot, so its difference from the gap at rest is noisy. A gap is at Γ. It passes over one filled level for every 20 anions, and up to as many empty ones that are spread over fewer than ten atoms. Our DFT code is version 0.2.0, and VASP is version 6.6.1, in our patched build r10. PET-MAD gives forces in two ways, as the gradient of its energy and by a quicker direct prediction, which needn't agree with it. This cell was quenched with the gradient, and the glasses in the method's own check against measurements with the direct forces. The optical permittivity is from r²SCAN in VASP.", "check_against_measurements": {"summary": "Barriers for holes were compared with 18 photoemission values from three groups, mostly of simple oxides on GaN. A change of insulator within one group's values was 0.63 eV off, against 1.03 eV for predicting no change, but among the metal oxides alone it was hardly better than predicting no change. Barriers for electrons failed the same check (1.6 eV off, no better than no change), and oxynitrides, the interface's own dipole and the other properties are unchecked.", "properties": {"barrier for holes": {"bar": "missed, with an error in a change of 0.63 eV, where 0.5 was allowed and predicting no change gives 1.03", "least_change_taken_as_resolved": "0.65 eV"}}, "failed": {"barrier for electrons": "an error in a change of 1.63 eV, against a bar of 0.50 and 1.60 for predicting no change"}}, "known_limit": "Against 12 measured cases on GaN and SiC, ten of this method's conduction edges were within about 0.8 eV, as often high as low. MgO's was about 3 eV too low, and that of an oxide of Al and Ti 1.5 eV too high. So a change in the barrier for electrons between insulators was no better than predicting none.", "caveats": ["By our own rule, a cell is partly crystallised if its cations' strongest Bragg peak is over half a perfect crystal's. Glassy ones have 0.15 to 0.4 of it, and some lie between.", "The hybrid's gaps of these glasses can miss those of real films by about 2 eV either way. Silica's is 9.9 eV against a measured 8.9 (Afanas'ev and Stesmans, 2000), and MgO's barriers on GaN are 2.3 eV for holes and 0.1 for electrons, against a measured 1.2 and 2.8 (Supardan and colleagues, 2019)."], "quench_ps": 13.8, "partly_crystallised": false, "density_g_cm3": 3.135, "optical_permittivity_zz": 2.718, "gap_ev": {"r2scan": 4.402, "hse06": 5.452, "dielectric_dependent_pbe0": 7.372, "dielectric_dependent_pbe0_with_vibrations": 7.12}, "cations": {"Al": {"anions_around": 4.318, "median_bond_angstrom": 1.794}, "Sr": {"anions_around": 7.2, "median_bond_angstrom": 2.633}}, "largest_force_left_ev_angstrom": 0.03, "structure_from_learned_potential": {"lattice_angstrom": [[11.378, 0.0, 0.0], [0.0, 11.378, 0.0], [0.0, 0.0, 11.378]], "sites_fractional": [["O", 0.4926, 0.9023, 0.7467], ["O", 0.3747, 0.2069, 0.0523], ["Sr", 0.957, 0.7943, 0.1098], ["O", 0.5829, 0.3501, 0.3989], ["O", 0.6366, 0.5999, 0.9417], ["Al", 0.8296, 0.9306, 0.8267], ["Al", 0.1626, 0.2931, 0.4478], ["O", 0.0776, 0.3579, 0.3309], ["O", 0.2603, 0.1684, 0.4802], ["Sr", 0.8526, 0.0859, 0.3124], ["O", 0.1295, 0.0405, 0.3357], ["O", 0.6029, 0.2745, 0.8339], ["Al", 0.9185, 0.3777, 0.3292], ["O", 0.7444, 0.0566, 0.8024], ["Al", 0.8513, 0.3792, 0.6857], ["O", 0.9358, 0.527, 0.2729], ["Al", 0.7024, 0.4322, 0.4565], ["O", 0.1126, 0.5759, 0.846], ["O", 0.3047, 0.6971, 0.424], ["Al", 0.1184, 0.4684, 0.7273], ["Al", 0.8661, 0.3226, 0.0709], ["Al", 0.7002, 0.1309, 0.5983], ["Al", 0.58, 0.0662, 0.137], ["Al", 0.7768, 0.521, 0.9421], ["Al", 0.1398, 0.0738, 0.1832], ["O", 0.1372, 0.5537, 0.1237], ["O", 0.1593, 0.3402, 0.789], ["O", 0.8141, 0.7604, 0.2688], ["Al", 0.4182, 0.1672, 0.5612], ["O", 0.8932, 0.6478, 0.4878], ["Sr", 0.3783, 0.8414, 0.5504], ["O", 0.7254, 0.2825, 0.6488], ["O", 0.4502, 0.1193, 0.4171], ["Al", 0.9578, 0.0832, 0.0016], ["O", 0.718, 0.813, 0.8142], ["Al", 0.6998, 0.8294, 0.194], ["Sr", 0.8151, 0.6532, 0.6831], ["O", 0.8557, 0.0957, 0.5893], ["O", 0.5809, 0.7132, 0.6377], ["O", 0.8449, 0.3722, 0.4624], ["Al", 0.7107, 0.1732, 0.8958], ["Al", 0.4942, 0.2483, 0.9533], ["Al", 0.0369, 0.5402, 0.9827], ["Al", 0.845, 0.9434, 0.5613], ["O", 0.3284, 0.7458, 0.1667], ["Al", 0.4297, 0.3942, 0.4438], ["O", 0.2697, 0.4001, 0.4724], ["O", 0.4332, 0.5383, 0.5113], ["O", 0.065, 0.7296, 0.6329], ["O", 0.3978, 0.3818, 0.282], ["Al", 0.4576, 0.8192, 0.1122], ["O", 0.9932, 0.3871, 0.9873], ["Al", 0.3879, 0.2552, 0.1964], ["Al", 0.0779, 0.911, 0.4029], ["Al", 0.5285, 0.5714, 0.6276], ["O", 0.6921, 0.1379, 0.4419], ["O", 0.5045, 0.4889, 0.7606], ["O", 0.6953, 0.9291, 0.5836], ["O", 0.1482, 0.7561, 0.0141], ["O", 0.8737, 0.2837, 0.2188], ["Al", 0.835, 0.6312, 0.3466], ["Al", 0.1814, 0.0864, 0.5948], ["O", 0.2067, 0.0001, 0.0634], ["Al", 0.1741, 0.8909, 0.9454], ["O", 0.9896, 0.0511, 0.1487], ["O", 0.3326, 0.9205, 0.353], ["O", 0.5058, 0.7945, 0.9601], ["O", 0.9008, 0.612, 0.9796], ["O", 0.0726, 0.2188, 0.5522], ["O", 0.9358, 0.9463, 0.9353], ["Al", 0.2707, 0.5602, 0.4915], ["O", 0.0777, 0.1575, 0.9497], ["O", 0.5477, 0.1115, 0.6441], ["O", 0.9301, 0.9231, 0.4395], ["Al", 0.0626, 0.8889, 0.676], ["Al", 0.1754, 0.6924, 0.7478], ["O", 0.748, 0.8197, 0.0468], ["O", 0.7086, 0.5447, 0.3521], ["Al", 0.587, 0.355, 0.6963], ["O", 0.3655, 0.6067, 0.9692], ["O", 0.6851, 0.9844, 0.2123], ["O", 0.1131, 0.8032, 0.2991], ["O", 0.1996, 0.5625, 0.635], ["O", 0.8416, 0.1919, 0.9854], ["Al", 0.267, 0.7877, 0.3068], ["Al", 0.0323, 0.6055, 0.5401], ["O", 0.7528, 0.4208, 0.0536], ["Al", 0.3004, 0.0701, 0.3593], ["Al", 0.4524, 0.051, 0.7495], ["Al", 0.0504, 0.2841, 0.8767], ["Al", 0.4858, 0.5225, 0.9139], ["O", 0.9036, 0.8828, 0.6931], ["O", 0.0718, 0.052, 0.7036], ["O", 0.9811, 0.4831, 0.6439], ["Al", 0.6252, 0.848, 0.6901], ["Al", 0.5762, 0.1959, 0.3691], ["O", 0.7969, 0.4726, 0.797], ["O", 0.3303, 0.0669, 0.6524], ["Al", 0.0911, 0.5135, 0.2758], ["O", 0.9363, 0.2688, 0.7599], ["O", 0.5677, 0.7524, 0.1918], ["O", 0.5353, 0.1898, 0.2213], ["O", 0.6546, 0.4831, 0.5963], ["O", 0.1227, 0.5693, 0.4172], ["Al", 0.4039, 0.8107, 0.8437], ["Al", 0.2527, 0.654, 0.0628], ["O", 0.4544, 0.9771, 0.1045], ["O", 0.6109, 0.1463, 0.0104], ["O", 0.3214, 0.922, 0.9074], ["Al", 0.3505, 0.0535, 0.0039], ["O", 0.3275, 0.7291, 0.7406], ["O", 0.1308, 0.8402, 0.8046], ["Al", 0.6548, 0.7547, 0.9496], ["Al", 0.9745, 0.1623, 0.6561], ["Sr", 0.5804, 0.4946, 0.1867], ["O", 0.1535, 0.9325, 0.5439], ["O", 0.4923, 0.398, 0.0017], ["O", 0.4242, 0.1219, 0.8762], ["O", 0.464, 0.3126, 0.5877], ["O", 0.2678, 0.1632, 0.2379]]}, "structure_after_r2scan": {"lattice_angstrom": [[11.441, -0.239, -0.133], [-0.239, 11.311, 0.071], [-0.133, 0.071, 11.308]], "sites_fractional": [["O", 0.4945, 0.9027, 0.7447], ["O", 0.3787, 0.1974, 0.0491], ["Sr", 0.9569, 0.8042, 0.1135], ["O", 0.5815, 0.3493, 0.4035], ["O", 0.6386, 0.6011, 0.9432], ["Al", 0.8286, 0.9362, 0.8179], ["Al", 0.1613, 0.2923, 0.4454], ["O", 0.0711, 0.3547, 0.3312], ["O", 0.2559, 0.1679, 0.4754], ["Sr", 0.8494, 0.089, 0.312], ["O", 0.1238, 0.0459, 0.3214], ["O", 0.6004, 0.2716, 0.8312], ["Al", 0.914, 0.3762, 0.3249], ["O", 0.7383, 0.0581, 0.7955], ["Al", 0.858, 0.3743, 0.7063], ["O", 0.9361, 0.5271, 0.269], ["Al", 0.7045, 0.4331, 0.4568], ["O", 0.1132, 0.5752, 0.8434], ["O", 0.3024, 0.6987, 0.42], ["Al", 0.122, 0.4612, 0.7334], ["Al", 0.8647, 0.3287, 0.0683], ["Al", 0.7043, 0.13, 0.6017], ["Al", 0.5791, 0.0659, 0.1398], ["Al", 0.778, 0.5268, 0.9456], ["Al", 0.1291, 0.0883, 0.1606], ["O", 0.1437, 0.5456, 0.1305], ["O", 0.1653, 0.3407, 0.8114], ["O", 0.8165, 0.7604, 0.2688], ["Al", 0.4172, 0.1689, 0.5566], ["O", 0.8963, 0.6374, 0.4884], ["Sr", 0.3823, 0.8454, 0.5431], ["O", 0.7312, 0.284, 0.6555], ["O", 0.4436, 0.126, 0.4115], ["Al", 0.9449, 0.0857, 0.0104], ["O", 0.7191, 0.814, 0.8128], ["Al", 0.7013, 0.8294, 0.1962], ["Sr", 0.8174, 0.6536, 0.6804], ["O", 0.8621, 0.1009, 0.5945], ["O", 0.5802, 0.7157, 0.6336], ["O", 0.8394, 0.3678, 0.4534], ["Al", 0.7065, 0.1713, 0.8924], ["Al", 0.4949, 0.2428, 0.9506], ["Al", 0.0396, 0.5604, 0.9833], ["Al", 0.8459, 0.9492, 0.5584], ["O", 0.3265, 0.7473, 0.1663], ["Al", 0.4308, 0.3966, 0.4378], ["O", 0.272, 0.401, 0.4604], ["O", 0.4334, 0.5409, 0.5071], ["O", 0.0646, 0.7257, 0.632], ["O", 0.4052, 0.385, 0.2741], ["Al", 0.4597, 0.8144, 0.1102], ["O", 0.9894, 0.402, 0.99], ["Al", 0.3923, 0.2569, 0.19], ["Al", 0.072, 0.9159, 0.395], ["Al", 0.5303, 0.5707, 0.6245], ["O", 0.6918, 0.1373, 0.4436], ["O", 0.5071, 0.4898, 0.7599], ["O", 0.6969, 0.9356, 0.5846], ["O", 0.1422, 0.7346, 0.0132], ["O", 0.8733, 0.2798, 0.2132], ["Al", 0.8395, 0.6291, 0.3443], ["Al", 0.1824, 0.0867, 0.5948], ["O", 0.199, 0.9949, 0.0544], ["Al", 0.1764, 0.875, 0.9483], ["O", 0.9757, 0.0305, 0.1507], ["O", 0.3231, 0.9264, 0.3505], ["O", 0.5117, 0.7931, 0.9587], ["O", 0.9018, 0.6238, 0.9783], ["O", 0.0813, 0.2243, 0.5627], ["O", 0.9359, 0.9607, 0.9239], ["Al", 0.2711, 0.5592, 0.4893], ["O", 0.0729, 0.1805, 0.012], ["O", 0.5484, 0.1135, 0.638], ["O", 0.9264, 0.9277, 0.4365], ["Al", 0.0622, 0.8861, 0.675], ["Al", 0.1753, 0.6908, 0.7448], ["O", 0.7501, 0.827, 0.0492], ["O", 0.709, 0.5455, 0.3499], ["Al", 0.5902, 0.356, 0.6943], ["O", 0.37, 0.5999, 0.9757], ["O", 0.682, 0.9831, 0.2157], ["O", 0.1068, 0.8033, 0.2978], ["O", 0.1979, 0.5566, 0.6334], ["O", 0.8383, 0.196, 0.9819], ["Al", 0.2599, 0.7906, 0.303], ["Al", 0.0341, 0.5965, 0.5426], ["O", 0.7531, 0.4246, 0.0569], ["Al", 0.2883, 0.0751, 0.3501], ["Al", 0.4564, 0.0513, 0.7451], ["Al", 0.057, 0.2914, 0.9039], ["Al", 0.4864, 0.5194, 0.9134], ["O", 0.9037, 0.8818, 0.689], ["O", 0.0791, 0.0511, 0.7091], ["O", 0.9824, 0.4718, 0.6502], ["Al", 0.625, 0.8503, 0.6895], ["Al", 0.5768, 0.1963, 0.3699], ["O", 0.7983, 0.4731, 0.8031], ["O", 0.3317, 0.0651, 0.649], ["Al", 0.0903, 0.5103, 0.2768], ["O", 0.9463, 0.2628, 0.7773], ["O", 0.5689, 0.7472, 0.1905], ["O", 0.5393, 0.192, 0.2192], ["O", 0.6545, 0.4846, 0.5956], ["O", 0.1209, 0.5653, 0.4192], ["Al", 0.4078, 0.808, 0.8427], ["Al", 0.2575, 0.6437, 0.0667], ["O", 0.4537, 0.9721, 0.1073], ["O", 0.6112, 0.1416, 0.0087], ["O", 0.3244, 0.9039, 0.9186], ["Al", 0.3506, 0.0439, 0.0039], ["O", 0.3263, 0.7293, 0.7383], ["O", 0.1304, 0.8355, 0.8051], ["Al", 0.6586, 0.7572, 0.9504], ["Al", 0.9847, 0.1642, 0.6668], ["Sr", 0.5815, 0.5009, 0.1831], ["O", 0.1454, 0.9359, 0.5405], ["O", 0.4938, 0.3922, 0.9993], ["O", 0.4217, 0.1124, 0.8735], ["O", 0.4615, 0.3154, 0.5887], ["O", 0.2637, 0.1713, 0.2275]]}, "run_times": ["r²SCAN and HSE06 on the channel's crystal in our DFT code (8 atoms): 8 s on 16 vCPUs (Intel Xeon).", "melt and quench of the insulator on the channel with PET-MAD, 10 runs (295 atoms): 762 to 1,930 s each on 16 vCPUs (AMD EPYC, Intel Xeon).", "r²SCAN relaxation of the stack in our DFT code, 10 runs (391 atoms): 172 to 510 s each on 16 vCPUs (AMD EPYC, Intel Xeon).", "melt, quench and vibrations of the glass with PET-MAD, on its energy's gradient, 6 runs (120 atoms): 3,683 to 3,813 s each on 4 vCPUs (AMD EPYC).", "r²SCAN relaxation of the glass in our DFT code, 6 runs (120 atoms): 91 to 469 s each on 16 vCPUs (AMD EPYC, Intel Xeon).", "levels of the glass in our DFT code, once with HSE06 and twice with dielectric-dependent PBE0, 6 runs (120 atoms): 153 to 472 s each on 16 vCPUs (AMD EPYC, Intel Xeon)."]}